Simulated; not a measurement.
{"material": "amorphous La₂O₃", "defect": "Y in place of La", "method": "These results are calculated by density functional theory, in the hybrid HSE06 unless a key names another functional. The film is modelled by 6 periodic cells, with no surface, which were chosen from 9 for a low energy and a wide gap. First the learned potential PET-MAD-S 1.6 quenched them from the melt at about 400 K/ps, with springs to keep hot anions from pairing. r²SCAN then aged each by keeping whichever of over 100 local disturbances lowered it, and r²SCAN+rVV10 relaxed it to zero stress. Plain r²SCAN then relaxed its atoms once more. Each site is a random La atom of a cell. The film only relaxes about the defect, and isn't melted or annealed with it, so an impurity that was there during growth may be bonded otherwise. Our plane-wave PAW DFT code relaxed each charge at fixed volume and spin, first in r²SCAN (500 eV) from distorted starts and from the neighbouring charges' structures, and then in HSE06 (450 eV) from the best of those, at Γ. Spin–orbit coupling and zero-point motion are left out. Charged cells have Kumagai and Oba's correction, and vertical levels that of Gake et al., both in our own code, with the film's dielectric constants from perturbation theory in r²SCAN, at Γ in one to three of its cells.", "known_error": "In our tests, mostly on vacancies, H and main-group guests in oxides and nitrides, a site's thermodynamic level in HSE06 moved by 0.05 eV in VASP at the same structures (root mean square), by 0.2 in a cell four times as large, and by 0.2 with 60% more starts, which moved a mean of six sites by 0.1. Most hardly moved, and a few by 1 eV or more. Those starts moved HSE06's vertical levels by 0.4 eV, and formation energies in both HSE06 and r²SCAN by 0.2, apart from two sites in Si₃N₄. Where we compared them, HSE06's gaps of such cells lay from about 1.5 eV under measured ones (SiO₂ and AlN) to about 1 over (Nb₂O₅), so whether a level near an edge is in a real film's gap isn't settled.", "check_against_measurements": "In HSE06, eleven vertical levels in amorphous oxides were 0.9 eV from measured absorption, photoemission and detrapping energies (root mean square), which misses our bar of 0.6, though an absorption also has the attraction that these leave out. The error in a change was 1.2 eV, against 2.1 for predicting none. HSE06's thermodynamic levels in two silicate glasses failed against redox potentials in melts: under 80% of pairs were in order, and changes were worse than predicting none. A melt compensates each charge and these cells don't, and the errors follow the defect's charge, by about 1 eV for each unit.", "definitions": "A level is the Fermi level at which two relaxed charges are equal in energy, whatever barrier lies between them. A vertical level keeps the atoms of its first charge, and has no attraction between electron and hole. Each method's edges are its own highest filled and lowest empty levels of the same cell with nothing added. They can be tail states, and they and the film's own traps can lie on the miscoordinated atoms that a fast quench leaves. U is the level at which a charge gains an electron less that at which it loses one. It is given only at sites where every carrier is on or beside the defect, and the spin on the Y changes in both steps with no bond between anions made or broken, so its mean needn't be the difference of the mean levels. A carrier counts as spread if under about half of it lies in a sphere of 15 atoms' volume. So small a cell can't hold a shallow, hydrogen-like state. A state with no unpaired electron is spin-restricted. Each method has its own state of each charge, which is the lowest that it found, except that one with a spread carrier has to be 0.7 eV lower to count, and one with a carrier trapped elsewhere 0.5 eV. Charges that weren't tried can be lower, as the film itself can trap further carriers. A bond is any contact within 0.45 Å of the covalent radii's sum that no third atom bridges at over 80°. Formation energies have the Fermi level at the method's own valence edge, and exchange atoms with hcp Y and double hcp La. They leave out what the glass itself gained, where undoing the defect shows a gain. If the Y held all the change, its formal valence would be the charge plus 3. An atom's spin or share is that in its Voronoi cell.", "charges_tried": ["+1", "0", "−1"], "site": "4 of 6", "place_angstrom": [8.71, 5.43, 1.19], "bonds_of_the_La_that_was_there_in_r2scan": "O at 2.29, O at 2.42, O at 2.44, O at 2.45, O at 2.51, O at 2.88 Å", "the_host_cells_atoms_by_number_of_bonds_in_r2scan": {"La": {"5": 1, "6": 29, "7": 12}, "O": {"3": 2, "4": 48, "5": 13}}, "structure_before_relaxing_made_from_the_r2scan_host": {"lattice_angstrom": [[11.757, 0.444, 0.135], [0.454, 12.668, -0.64], [0.139, -0.635, 12.331]], "positions_angstrom": {"La1": [9.55, 11.95, 7.87], "La2": [7.86, 2.36, 2.75], "La3": [1.95, 3.36, 6.98], "La4": [11.93, 8.4, 2.04], "La5": [4.25, 1.99, 0.21], "La6": [7.84, 1.66, 11.31], "La7": [10.74, 0.7, 5.07], "La8": [5.92, 7.7, 11.26], "La9": [7.96, 8.59, 8.49], "La10": [1.58, 0.22, 9.69], "La11": [5.89, 8.88, 5.01], "La12": [4.77, 3.44, 4.09], "La13": [8.48, 4.96, 9.33], "La14": [11.64, 6.86, 7.69], "La15": [9.58, 9.23, 5.08], "La16": [0.75, 4.05, 10.49], "La17": [1.77, 1.39, 3.23], "La18": [6.97, 2.6, 7.31], "La19": [8.02, 5.66, 5.15], "La20": [7.64, 12.29, 4.85], "La21": [10.27, 7.35, 11.23], "La22": [2.16, 4.77, 1.53], "La23": [5.25, -0.96, 9.1], "La24": [11.74, 10.65, 10.45], "La25": [5.3, 6.48, 2.18], "La26": [1.14, 10.42, 6.13], "La27": [3.4, 10.69, 11.77], "La28": [4.45, 4.34, 10.56], "La29": [5.99, 12.09, 1.92], "La30": [3.02, 10.23, 2.89], "La31": [3.41, 8.79, 8.27], "La32": [8.03, 10.83, 11.3], "La33": [2.44, 7.03, 4.78], "La34": [10.4, 11.67, 1.53], "La35": [8.1, 8.89, 1.88], "La36": [10.56, 2.59, 7.92], "La37": [-0.41, 4.47, 4.18], "La38": [3.42, 0.09, 6.18], "La39": [2.16, 7.85, -0.99], "La40": [11.33, 1.46, 12.9], "La41": [5.42, 6.02, 7.64], "O42": [1.22, 5.28, 5.9], "O43": [2.26, 9.37, 10.19], "O44": [12.27, 3.6, 2.28], "O45": [11.42, 0.79, 2.72], "O46": [8.13, 8.54, 11.21], "O47": [9.83, 7.42, 1.35], "O48": [8.14, 11.16, 1.25], "O49": [3.04, 2.19, 5.17], "O50": [7.15, 7.37, 3.6], "O51": [9.23, 4.46, 3.45], "O52": [9.61, 6.99, 8.87], "O53": [2.68, 3.68, -0.59], "O54": [0.21, 11.49, 8.22], "O55": [11.57, 2.82, 5.55], "O56": [4.14, 5.89, 12.44], "O57": [7.67, 10.12, 3.98], "O58": [8.8, 4.18, 7.06], "O59": [11.78, 2.26, 10.63], "O60": [3.45, 11.12, 7.32], "O61": [9.78, 4.99, 11.3], "O62": [6.14, 4.03, 8.84], "O63": [3.19, -0.22, 2.12], "O64": [0.87, 6.11, 3.08], "O65": [4.05, 6.95, 9.64], "O66": [11.14, 9.86, 0.01], "O67": [1.39, 9.01, 4.0], "O68": [4.2, 7.62, 6.37], "O69": [7.09, 7.39, 6.56], "O70": [13.69, 14.31, 7.12], "O71": [5.5, 10.52, 0.1], "O72": [5.76, 9.51, 9.17], "O73": [6.49, 4.34, 2.66], "O74": [6.12, 1.35, 4.09], "O75": [7.22, -0.28, 10.12], "O76": [0.99, 5.61, 12.44], "O77": [6.4, 1.03, 0.96], "O78": [5.87, 2.76, 11.55], "O79": [8.88, 1.02, 6.71], "O80": [3.78, -0.25, 10.81], "O81": [12.29, 7.08, 9.96], "O82": [5.61, 0.5, 7.2], "O83": [6.84, 6.63, 9.42], "O84": [1.34, 8.31, 6.98], "O85": [6.98, 7.05, 0.62], "O86": [3.42, 2.74, 2.22], "O87": [8.81, 0.43, 3.86], "O88": [9.71, -0.54, 12.38], "O89": [10.12, 6.95, 5.48], "O90": [10.69, 11.2, 5.74], "O91": [6.01, 4.39, 5.95], "O92": [0.95, -0.69, 11.87], "O93": [3.63, 5.39, 3.43], "O94": [8.66, 2.35, 9.26], "O95": [4.29, 8.31, 3.43], "O96": [7.96, 10.53, 6.83], "O97": [9.0, 3.03, 0.78], "O98": [5.02, 11.23, 4.12], "O99": [2.27, 9.46, 0.83], "O100": [10.22, 9.7, 2.94], "O101": [9.67, 10.15, 9.38], "O102": [11.62, 4.51, 8.41], "O103": [2.73, 4.11, 9.02], "O104": [1.92, 11.98, 4.32], "Y105": [8.71, 5.43, 1.19]}}, "gap_in_hse06_ev": 4.81, "gap_in_r2scan_ev": 3.78, "levels": [{"charges": "+1/0", "above_valence_edge_in_hse06_ev": 0.82, "below_conduction_edge_in_hse06_ev": 3.99, "above_valence_edge_in_r2scan_ev": 0.22, "notes_on_hse06": ["Here the spin changes on the atoms beside the Y, and hardly on the Y itself."]}, {"charges": "0/−1", "above_valence_edge_in_hse06_ev": 4.17, "below_conduction_edge_in_hse06_ev": 0.64, "above_valence_edge_in_r2scan_ev": 3.36, "notes_on_hse06": ["Here a carrier lies mainly on the film's atoms beyond the defect's first neighbours at charge −1, in a trap that the film has anyway or that the defect made."]}], "vertical_levels": [{"from_charge": "+1", "to_charge": "0", "above_valence_edge_in_hse06_ev": 2.5, "below_conduction_edge_in_hse06_ev": 2.31}], "states_in_hse06": [{"charge": "+1", "unpaired_electrons": 1, "carriers": "on or beside the defect", "lowest_of_the_charges_tried_at_fermi_levels": "below 0.82 eV", "formation_energy_in_r2scan_ev": -0.29, "correction_included_in_hse06_ev": 0.0, "bonds_of_the_added_Y": "O at 2.18, O at 2.22, O at 2.26, O at 2.36, O at 2.41, O at 2.69 Å", "atoms_with_most_spin": [{"atom": "O73", "spin": 0.51, "from_the_added_atom_angstrom": 2.7, "bonds": "La at 2.48, La at 2.65, La at 2.68, Y at 2.69, La at 2.92 Å"}, {"atom": "O51", "spin": 0.48, "from_the_added_atom_angstrom": 2.4, "bonds": "Y at 2.41, La at 2.48, La at 2.53, La at 2.67 Å"}], "other_minima": [{"uncorrected_energy_over_this_in_hse06_ev": 0.21, "unpaired_electrons": 1}, {"uncorrected_energy_over_this_in_hse06_ev": 0.42, "unpaired_electrons": 1}], "unpaired_electrons_tried_in_either_method": [1], "starts": {"HSE06": 3, "r²SCAN": 11}, "largest_force_ev_per_angstrom": 0.017, "relaxed_positions_of_atoms_that_moved_over_0.15_angstrom": {"La2": [7.88, 2.21, 2.62], "La36": [10.44, 2.72, 7.74], "O47": [9.83, 7.26, 1.39], "O51": [9.06, 4.52, 3.27], "O56": [4.26, 6.01, 12.39], "O59": [11.89, 2.28, 10.78], "O61": [9.55, 5.0, 11.33], "O73": [6.82, 4.45, 2.76]}}, {"charge": "0", "unpaired_electrons": 0, "lowest_of_the_charges_tried_at_fermi_levels": "above 0.82 eV and below 4.17 eV", "formation_energy_in_r2scan_ev": -0.07, "bonds_of_the_added_Y": "O at 2.17, O at 2.25, O at 2.27, O at 2.34, O at 2.37 Å", "unpaired_electrons_tried_in_either_method": [0], "starts": {"HSE06": 1, "r²SCAN": 11}, "largest_force_ev_per_angstrom": 0.025, "relaxed_positions_of_atoms_that_moved_over_0.15_angstrom": {"La36": [10.51, 2.67, 7.8], "O51": [9.22, 4.67, 3.29], "O56": [4.31, 6.01, 12.35], "O59": [11.86, 2.29, 10.83], "O70": [13.37, 14.42, 7.2], "O85": [7.11, 6.95, 0.67], "O96": [8.15, 10.47, 6.8]}}, {"charge": "−1", "unpaired_electrons": 1, "carriers": "some trapped elsewhere in the film", "lowest_of_the_charges_tried_at_fermi_levels": "above 4.17 eV", "formation_energy_in_r2scan_ev": 3.3, "correction_included_in_hse06_ev": 0.11, "bonds_of_the_added_Y": "O at 2.17, O at 2.23, O at 2.25, O at 2.33, O at 2.38 Å", "atoms_with_most_spin": [{"atom": "La15", "spin": 0.24, "from_the_added_atom_angstrom": 5.5, "bonds": "O at 2.31, O at 2.37, O at 2.39, O at 2.43, O at 2.86 Å"}, {"atom": "La14", "spin": 0.15, "from_the_added_atom_angstrom": 6.7, "bonds": "O at 2.34, O at 2.35, O at 2.44, O at 2.44, O at 2.53, O at 2.95 Å"}, {"atom": "La9", "spin": 0.1, "from_the_added_atom_angstrom": 6.3, "bonds": "O at 2.34, O at 2.41, O at 2.43, O at 2.48, O at 2.48, O at 2.57, O at 3.01 Å"}], "other_minima": [{"uncorrected_energy_over_this_in_hse06_ev": 0.08, "unpaired_electrons": 1}], "unpaired_electrons_tried_in_either_method": [1], "starts": {"HSE06": 2, "r²SCAN": 11}, "largest_force_ev_per_angstrom": 0.004, "relaxed_positions_of_atoms_that_moved_over_0.15_angstrom": {"La19": [7.96, 5.66, 5.01], "La26": [1.02, 10.31, 6.11], "La36": [10.42, 2.71, 7.79], "O46": [8.18, 8.5, 11.44], "O51": [9.24, 4.6, 3.28], "O56": [4.3, 5.99, 12.37], "O59": [11.88, 2.25, 10.76], "O72": [5.92, 9.56, 9.24], "O73": [6.47, 4.35, 2.82], "O84": [1.52, 8.25, 6.97], "O85": [7.13, 6.85, 0.66], "O89": [10.06, 6.85, 5.27], "O90": [10.64, 11.29, 5.58], "O94": [8.61, 2.5, 9.29], "O101": [9.59, 10.22, 9.56]}}]}